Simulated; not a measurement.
{"formula": "FeGe(OH)6", "space_group": "P1", "property": "a calculation that gave no result", "of": "relaxed structure and ground state", "method": {"name": "optB86b-vdW", "program": "VASP 6.6.1", "in_general": "The crystal is relaxed with density functional theory in VASP, a plane-wave PAW code, using optB86b-vdW, a nonlocal van der Waals functional, with spin. DFT starts from a learned potential's guess (PET-MAD or PET-OMat) where that lies near the starting structure, and from the starting structure too where the guess goes far. A few collinear magnetic orders are tried wherever a moment survives, and the relaxation keeps the starting symmetry unless such an order lowers it. All this is at 0 K, for perfectly ordered crystals, without zero-point energy, spin–orbit coupling or a Hubbard U. VASP gives the energies, forces and stresses, and our own optimiser moves the atoms and the cell, with the stress corrected for the finite cutoff.", "caveats": ["The real crystal is in P4₂/n, with its H disordered. This is an ordered model of it."]}, "notes": ["Its times may leave out other runs that it had begun."], "structure": {"relaxed_in": null, "starting_structure": "one from the Crystallography Open Database (Ross et al., American Mineralogist, 1988), to which we added H by geometry", "before_relaxation": {"space_group": "P1", "cell": {"a": 7.488, "b": 7.594, "c": 7.594, "alpha": 90, "beta": 90, "gamma": 90}, "sites": [["Fe", "1a", 0, 0, 0], ["Fe", "1a", 0, 0.5, 0.5], ["Fe", "1a", 0.5, 0, 0.5], ["Fe", "1a", 0.5, 0.5, 0], ["Ge", "1a", 0, 0, 0.5], ["Ge", "1a", 0, 0.5, 0], ["Ge", "1a", 0.5, 0, 0], ["Ge", "1a", 0.5, 0.5, 0.5], ["O", "1a", 0.065, 0.073, 0.268], ["O", "1a", 0.065, 0.427, 0.232], ["O", "1a", 0.083, 0.733, 0.057], ["O", "1a", 0.083, 0.767, 0.443], ["O", "1a", 0.233, 0.063, 0.579], ["O", "1a", 0.233, 0.437, 0.921], ["O", "1a", 0.267, 0.079, 0.937], ["O", "1a", 0.267, 0.421, 0.563], ["O", "1a", 0.417, 0.557, 0.267], ["O", "1a", 0.417, 0.943, 0.233], ["O", "1a", 0.435, 0.732, 0.573], ["O", "1a", 0.435, 0.768, 0.927], ["O", "1a", 0.565, 0.232, 0.073], ["O", "1a", 0.565, 0.268, 0.427], ["O", "1a", 0.583, 0.057, 0.767], ["O", "1a", 0.583, 0.443, 0.733], ["O", "1a", 0.733, 0.579, 0.437], ["O", "1a", 0.733, 0.921, 0.063], ["O", "1a", 0.767, 0.563, 0.079], ["O", "1a", 0.767, 0.937, 0.421], ["O", "1a", 0.917, 0.233, 0.557], ["O", "1a", 0.917, 0.267, 0.943], ["O", "1a", 0.935, 0.573, 0.768], ["O", "1a", 0.935, 0.927, 0.732], ["H", "1a", 0.0227, 0.1965, 0.2717], ["H", "1a", 0.098, 0.7688, 0.3135], ["H", "1a", 0.1963, 0.4359, 0.2196], ["H", "1a", 0.2124, 0.7271, 0.0308], ["H", "1a", 0.216, 0.0491, 0.7075], ["H", "1a", 0.2178, 0.462, 0.7939], ["H", "1a", 0.2824, 0.2997, 0.5176], ["H", "1a", 0.2879, 0.2068, 0.9522], ["H", "1a", 0.2896, 0.9767, 0.2244], ["H", "1a", 0.303, 0.7289, 0.5668], ["H", "1a", 0.4159, 0.6869, 0.2785], ["H", "1a", 0.4747, 0.7769, 0.803], ["H", "1a", 0.5237, 0.2194, 0.1962], ["H", "1a", 0.5886, 0.3134, 0.7201], ["H", "1a", 0.6963, 0.2832, 0.4233], ["H", "1a", 0.7091, 0.021, 0.7825], ["H", "1a", 0.7216, 0.7069, 0.4594], ["H", "1a", 0.726, 0.7974, 0.0222], ["H", "1a", 0.7762, 0.9521, 0.2918], ["H", "1a", 0.7836, 0.5463, 0.2072], ["H", "1a", 0.7914, 0.2798, 0.9815], ["H", "1a", 0.8034, 0.5682, 0.7798], ["H", "1a", 0.9015, 0.2142, 0.6851], ["H", "1a", 0.9726, 0.8023, 0.7243]]}}, "notes_on_the_results": {"notes": ["It was stopped before it finished."]}, "run_times": {"this_calculation": ["The learned potential PET-OMat, first guess at the structure, which DFT may not use (56 atoms): 25 s on 4 vCPUs (AMD EPYC).", "VASP, optB86b-vdW single point, 2 runs (56 atoms, 16 k-points, spin-polarised, light settings): 43 to 66 min each on 32 vCPUs (AMD EPYC).", "The learned potential PET-OMat, finite-difference Hessian to precondition DFT's relaxation, 2 runs (56 atoms): 41 to 63 s each on 4 vCPUs.", "VASP, optB86b-vdW relaxation, unfinished, 2 runs (56 atoms, spin-polarised): 10 h (48 k-points) and 10 h (16 k-points) on 32 vCPUs (AMD EPYC).", "Together these used 698 vCPU-hours."]}}